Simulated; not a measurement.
{"formula": "Ca3Au2Ge", "space_group": "Cmmm", "property": "plasma frequency and Fermi velocity", "method": {"name": "r²SCAN", "program": "The DFT code and BoltzTraP2 26.3.1", "known_error": "In our tests on 28 metals, its plasma frequencies missed the measured ones by 13% in the median and were mostly too high, most of all in the magnets Fe and FeSn, at 1.7 and 2.6 times the measured."}, "notes": ["BoltzTraP2 interpolated the bands from 5941 irreducible k-points. The sums over the Fermi surface are at 300 K, without spin–orbit coupling. The plasma frequency is Drude's, unscreened. All electrons are taken to have one mean free path λ, which isn't calculated. Correlations that make electrons heavier are left out."], "structure": {"cell": {"a": 5.013, "b": 15.043, "c": 7.488}, "sites": [["Ca", "4k", 0, 0, 0.2525], ["Ca", "8n", 0, 0.3326, 0.2513], ["Au", "2b", 0.5, 0, 0], ["Au", "2c", 0.5, 0, 0.5], ["Au", "4i", 0, 0.1648, 0], ["Ge", "4j", 0, 0.1661, 0.5]], "relaxed_in": "r²SCAN", "starting_structure": "a calculated one from the Alexandria database"}, "values": {"plasma_frequency_eV": 4.23, "rms_fermi_velocity_1e5_m_per_s": 6.25, "resistivity_times_mean_free_path_1e-16_ohm_m2": 18.6, "lowest_plasma_frequency_eV": 3.12, "highest_plasma_frequency_eV": 4.81, "resistivity_times_mean_free_path_along_best_axis_1e-16_ohm_m2": 15.2, "resistivity_times_mean_free_path_along_worst_axis_1e-16_ohm_m2": 26.9}, "ground_state": {"method": "r²SCAN", "program": "dft", "energy_above_hull_meV_per_atom": 78, "magnetic_order": "none"}, "notes_on_the_results": {"notes": ["The plasma frequency is 4.81 eV along a, 4.56 along b and 3.12 along c, with a root mean square of 4.23. On their own k-mesh, these sums have 0.41 states per eV and atom at the Fermi level.", "The resistivity times λ is 15.2 × 10⁻¹⁶ Ω m² along a, 17.3 along b and 26.9 along c, with a harmonic mean of 18.6."]}, "run_times": {"this_property": ["r²SCAN single point with band energies, 16 runs (12 atoms, 160 k-points): from 14 s (bands at 60 k-points) to 65 s (bands at 1,085 k-points) on 16 vCPUs, summing to 9.9 min.", "BoltzTraP2, band interpolation and Boltzmann transport, 5 runs (12 atoms, 6 bands): from 3 s (60 irreducible k-points) to 36 s (2,169 irreducible k-points) on 4 vCPUs (AMD EPYC), summing to 59 s.", "BoltzTraP2, band interpolation and Boltzmann transport (12 atoms, 6 bands, 5,941 irreducible k-points): 2.1 min on 32 vCPUs (Intel Xeon).", "Together these used 3.8 vCPU-hours."]}}